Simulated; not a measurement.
{"formula": "K3CeU2O9", "space_group": "P3m1", "property": "relaxed structure and formation energy", "method": {"name": "r²SCAN+U (U = 1 eV on Ce and 1 eV on uranium)", "program": "dft", "known_error": "On oxides and halides of Ce and uranium in our tests, it missed measured formation enthalpies by 0.04 eV per atom on average."}, "notes": ["A learned potential took the relaxation's first steps, and DFT finished it. No distortion of lower symmetry was looked for, except any that an order of spins or orbitals brings, so the crystal may be unstable against one.", "The values with spin–orbit coupling rest on a further run, with no atom moved and the spins started along c. All the others leave it out.", "The hull is built from a list of measured and predicted phases of these elements, in the same method. Most of those were relaxed by a learned potential and then loosely by DFT, which in a few left the potential's cell as it was.", "The energies of the metals with a U, and of O₂, F₂ and Cl₂, each have a shift that is fitted to measured formation enthalpies.", "A label such as K1 counts that element's sites, in the structure's order.", "The formation energy is relative to bcc K, Ce's fitted energy, uranium's fitted energy and O₂'s fitted energy.", "Our list of phases has no other structure of this formula, so none was compared.", "The moments on uranium are the spins alone, without the orbital moment, which opposes the spin and is usually as large or larger. The real moments on uranium, and their order, may be quite different, or they may vanish.", "Uranium has no stable isotope, so this crystal is radioactive.", "The formation energy isn't corrected for spin–orbit coupling.", "In our tests on UO₂, CeO₂ and CeF₃, the gap in r²SCAN+U was about 1 to 3 eV too narrow (against the measured gaps in Chen and Kaltsoyannis, J. Phys. Chem. C 126, 11426, 2022; Lukens et al., Chemical Science, 2023; and Itoh et al., Journal of Luminescence, 2009).", "With spin–orbit coupling a gap in r²SCAN+U is usually too narrow, so it needn't be nearer the real one than the gap without.", "r²SCAN+U can choose the wrong magnetic order, or give one to a crystal that really has none.", "With a U, an order of the f orbitals can distort a crystal far more than it really does."], "caution": "Some of these results are doubtful; see the notes after them.", "values": {"formation_energy_eV_per_atom": -3.098, "energy_above_hull_meV_per_atom": 31, "band_gap_eV": 1.36, "gap_is_direct": false, "least_direct_gap_eV": 1.4, "density_g_per_cm3": 6.02, "volume_Å3_per_atom": 16.15, "magnetic_order": "ferromagnetic", "kind_of_order_is_decided_in_this_method": false, "net_moment_μB_per_formula_unit": 1.0, "band_gap_with_spin_orbit_eV": 1.08, "dimensions_of_bonding": 3, "is_polar": false, "nearest_neighbours_Å": {"U–O": 2.06, "Ce–O": 2.21, "K–O": 3.04}, "neighbours": {"K1, K2 and K3": "12 O at 3.04 to 3.08 Å [KO₁₂ cuboctahedron]", "Ce": "6 O (3 at 2.21 and 3 at 2.28 Å) [CeO₆ octahedron]", "U1": "6 O (3 at 2.06 and 3 at 2.11 Å) [UO₆ octahedron]", "U2": "6 O (3 at 2.10 and 3 at 2.21 Å) [UO₆ octahedron]", "O1 and O3": "1 U at 2.06 to 2.10 Å, 1 Ce at 2.21 to 2.28 Å and 4 K at 3.04 to 3.06 Å", "O2": "2 U at 2.11 and 2.21 Å (180° apart) and 4 K (2 at 3.06, 1 at 3.07 and 1 at 3.08 Å)"}, "shortest_distances_of_other_pairs_Å": {"K–U": 3.71, "K–Ce": 3.72}, "lowest_mixture_of_other_formulas": [{"formula": "K2UO4", "space_group": "I4/mmm", "share_of_atoms": 0.467, "formation_energy_eV_per_atom": -2.821, "structure_is_from": "the Materials Project"}, {"formula": "KUO3", "space_group": "Pm-3m", "share_of_atoms": 0.333, "formation_energy_eV_per_atom": -3.177, "structure_is_from": "the Materials Project"}, {"formula": "CeO2", "space_group": "Fm-3m", "share_of_atoms": 0.2, "formation_energy_eV_per_atom": -3.768, "structure_is_from": "the Materials Project"}], "energy_above_that_mixture_meV_per_atom": 31}, "structure": {"cell": {"a": 6.112, "c": 7.488}, "sites": [["K", "1a", 0, 0, 0], ["K", "1b", "1/3", "2/3", 0.3345], ["K", "1c", "2/3", "1/3", 0.6614], ["Ce", "1a", 0, 0, 0.4964], ["U", "1b", "1/3", "2/3", 0.8337], ["U", "1c", "2/3", "1/3", 0.1655], ["O", "3d", 0.174, 0.826, 0.6759], ["O", "3d", 0.4965, 0.5035, 0.9956], ["O", "3d", 0.8293, 0.1707, 0.3271]], "relaxed_in": "r²SCAN+U (U = 1 eV on Ce and 1 eV on uranium)", "before_relaxation": {"source": "a calculated one from the Alexandria database", "space_group": "P-3m1", "cell": {"a": 6.151, "c": 7.536}, "sites": [["K", "1a", 0, 0, 0], ["K", "2d", "1/3", "2/3", 0.3368], ["Ce", "1b", 0, 0, 0.5], ["U", "2d", "1/3", "2/3", 0.835], ["O", "3e", 0.5, 0, 0], ["O", "6i", 0.1735, 0.8265, 0.6762]]}}, "notes_on_the_results": {"notes": ["The lowest orders that were compared lie within 1 meV per magnetic atom of each other, so in this method the crystal would order only below about 10 K, if at all, unless other pairs of spins couple more strongly.", "The crystal's structure is within 0.1 Å of space group P-3m1.", "The crystal's relaxation began in space group P-3m1 with 15 atoms in the primitive cell, and didn't keep that symmetry.", "Through its 6 O, Ce shares corners with 6 U. Through its 6 O, each U shares corners with 3 Ce and 3 U (U–O–U 180°). That count leaves out K.", "The magnetic order is undecided, since the lowest states are too close to rank with confidence.", "Occupations of the f shells' natural orbitals, out of 1 for each spin, with U = 1 eV on Ce and 1 eV on uranium: Ce, 0.11 × 3, 0.04 × 3, 0.00 in both spins; U1, 0.29 × 3, 0.14 × 3, 0.00 in both spins; U2, majority 1.00, 0.22 × 3, 0.08 × 3 and minority 0.17 × 3, 0.08 × 3, 0.00. These 5f orbitals are found without spin–orbit coupling, which would mix them, so the real states are combinations of them.", "The electrons with a U may settle in several states, and this is the lowest that a search found in this cell. The orbitals with a U have less symmetry than the starting structure, and the atoms were free to follow.", "The band gap runs from the top of the valence bands at K in the majority spin to the bottom of the conduction bands at A in the other. The least direct gap within one spin lies at Γ."]}, "run_times": {"relaxation_and_ground_state": ["The learned potential PET-OMat, first guess at the structure, which DFT may not use (15 atoms): 9 s on 4 vCPUs (AMD EPYC).", "r²SCAN+U single point, 11 runs: from 31 s (15 atoms, 36 k-points, light settings) to 2.7 min (15 atoms, 144 k-points, spin-polarised) on 4 vCPUs (Intel Xeon), summing to 13 min.", "r²SCAN+U single point, 3 runs (30 atoms, spin-polarised): from 29 s (32 k-points, light settings) to 2.8 min (72 k-points) on 16 vCPUs, summing to 3.9 min.", "r²SCAN+U search for the lowest filling of the orbitals, 3 runs (15 atoms, 18 k-points, spin-polarised, light settings): 41 s to 4.8 min each on 4 vCPUs (Intel Xeon), summing to 10 min.", "r²SCAN+U relaxation, 2 runs (15 atoms, spin-polarised): 20 s (36 k-points, 2 steps) and 97 s (100 k-points, 9 steps) on 16 vCPUs (Intel Xeon).", "r²SCAN+U single point with band energies, 2 runs (15 atoms, 144 k-points, spin-polarised): 22 s (bands at 11 k-points) and 45 s (bands at 39 k-points) on 16 vCPUs.", "r²SCAN+U single point with band energies (15 atoms, 36 k-points, bands at 10 k-points, spin-polarised): 44 s on 4 vCPUs (Intel Xeon).", "r²SCAN+U+SOC single point with band energies, 2 runs (15 atoms, 36 k-points): 84 s (bands at 10 k-points) and 6.1 min (with a search for the band edges over many further k-points) on 16 vCPUs (Intel Xeon).", "Together these used 5.4 vCPU-hours."]}}